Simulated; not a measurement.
{"formula": "Tm2S3", "space_group": "Ia-3", "property": "electric field gradients and quadrupole couplings", "method": {"name": "r²SCAN", "program": "our DFT code", "known_error": "In our tests on 74 crystals, 83 quadrupole couplings of various elements lay typically 10% from the measured ones, and within 25% four times in five, though small ones can be far off."}, "notes": ["The gradients are for atoms at rest. Vzz is the tensor's principal value of largest size. A coupling is the size of eQVzz/h, for the isotope's tabulated quadrupole moment Q (Stone, IAEA, INDC(NDS)-0833, 2021). A site's number counts its element's sites in the structure's order.", "Any hyperfine field from the 4f moments of Tm is left out.", "The remaining notes are on the crystal's structure and ground state.", "Tm is calculated as trivalent, with its 4f electrons held in the core, so their moment and levels are left out. Its PAW file is pslibrary's, regenerated with an added f projector that was set by agreement with VASP.", "Tm's empty 4f level may really lie below the conduction band, and narrow the gap.", "The gap in r²SCAN is usually too narrow, unless a real 4f level lies inside it."], "caution": "Some of these results are doubtful; see the notes after them.", "structure": {"cell": {"a": 12.488}, "sites": [["Tm", "8a", 0, 0, 0], ["Tm", "24d", 0.2981, 0, 0.25], ["S", "48e", 0.0892, 0.1434, 0.6335]], "relaxed_in": "r²SCAN", "starting_structure": "a measured one from the Crystallography Open Database"}, "values": {"sites": {"Tm1": {"Vzz_1e21_V_per_m2": null}, "Tm2": {"Vzz_1e21_V_per_m2": null}, "S": {"Vzz_1e21_V_per_m2": -1.43, "asymmetry": 0.78, "Vzz_axis": "towards a neighbouring Tm", "isotope": "33S", "quadrupole_coupling_size_MHz": 2.4, "highest_NQR_line_MHz": 1.32}}}, "ground_state": {"method": "r²SCAN", "program": "our DFT code", "energy_above_hull_meV_per_atom": 0, "magnetic_order_without_4f_moments": "none"}, "notes_on_the_results": {"notes": ["In 10²¹ V/m², Vzz comes out as +7.84 (asymmetry 0.00) at Tm1 and −9.98 (asymmetry 0.22) at Tm2. That isn't given as a value, since the 4f electrons are frozen as a round shell, which leaves out their own gradient.", "By Löwdin's projections, S's p orbital along the axis of Vzz holds 1.62 electrons, and the two across it 1.60 each on average. These counts move charge from anions to cations, so they compare only between sites with like neighbours, and to about 0.03 electron. In our tests an imbalance of under 0.2 electron followed the gradient poorly."]}, "run_times": {"this_property": ["Our DFT code, r²SCAN single point with electric field gradients (40 atoms, 4×4×4 k-mesh): 12 s on 16 vCPUs (AMD EPYC).", "Our DFT code, r²SCAN single point (40 atoms, 4×4×4 k-mesh): 22 s on 16 vCPUs (AMD EPYC).", "Together these used 9.1 vCPU-minutes."]}}